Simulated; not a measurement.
{"formula": "Ta5B6", "space_group": "Cmmm", "property": "dilute substitutional solute", "of": {"solute": "N", "on_the_site_of": "B"}, "method": {"name": "r²SCAN supercell, relaxed in a fixed cell and corrected for its strain", "program": "dft", "known_error": "In pure non-magnetic metals, plain r²SCAN missed 22 measured heats of solution by 0.13 eV on average and up to 0.5, 32 changes of volume by 0.6 Å³ and up to 3.8, with transition metals' the worst, and 18 bindings with a vacancy by 0.07 eV and up to 0.2, and all three heats at saturation were 0.3 to 0.7 eV too high; no compound was checked."}, "notes": ["One atom of N took the place of one of B in a supercell of 99 atoms that repeats every 9.4 Å, and the atoms were relaxed in the fixed cell. Each of three unlike sites was calculated.", "An element's sites are numbered in the order in which the structure lists them.", "The values leave out spin–orbit coupling."], "values": {"replaces": "B", "site": ["B", "4j", 0, 0.0825, 0.5], "heat_of_solution_from_its_element_eV": 1.21, "chemical_potential_of_the_replaced_atom_for_that_heat_from_its_element_eV": -0.49, "heat_of_solution_at_saturation_eV": 3.48, "change_of_volume_Å3_per_solute_atom": 2.9}, "structure": {"cell": {"a": 3.142, "b": 22.657, "c": 3.288}, "sites": [["Ta", "2a", 0, 0, 0], ["Ta", "4i", 0, 0.3857, 0], ["Ta", "4j", 0, 0.1943, 0.5], ["B", "4i", 0, 0.2733, 0], ["B", "4j", 0, 0.0825, 0.5], ["B", "4j", 0, 0.4604, 0.5]], "relaxed_in": "r²SCAN", "starting_structure": "a measured one from the Crystallography Open Database"}, "ground_state": {"method": "r²SCAN", "program": "dft", "energy_above_hull_meV_per_atom": 0, "magnetic_order": "none"}, "notes_on_the_results": {"notes": ["Its heat of solution on B2 is 1.21 eV, counted from N₂ molecules. That is for the growth of the host that favours the solute most, with a chemical potential, counted from the element at 0 K, of −0.49 eV for B, in equilibrium with solid TaB from the Materials Project. The heat would be 1.38 eV on B1 and 3.36 eV on B3. At saturation the heat on B2 is 3.48 eV, with chemical potentials, counted from the elements at 0 K, of −2.27 eV for N and −0.49 eV for B, in equilibrium with solid TaB from the Materials Project and solid BN from the Materials Project. The higher the heat at saturation, the less dissolves there. The other elements' sites weren't calculated, and may be cheaper.", "With the N on B2, relaxing moves the nearest atoms: 2 B by 0.09 Å outwards. The N ends 0.84 Å off the site, and as nearest neighbours has 5 Ta at 1.92 to 2.18 Å. By the cell's stress and the host's bulk modulus, each atom of N would swell the crystal by 2.9 Å³, or 28% of a mean atom's volume. This state has no moments, and no run started with one on the solute.", "On B1 the N would change the volume by +2.8 Å³, ends 0.82 Å off the site, and has 5 Ta at 1.94 to 2.18 Å. On B3 it would change the volume by +5.2 Å³, ends 0.83 Å off the site, and has 1 B at 1.47 Å.", "No site between the atoms was calculated. Each cell was relaxed again after the N had been pushed 0.3 Å off its place, so that no symmetry could hold it. That lowered the cell's energy by 0.35 eV for the lone N on B3, and the results above are for that form. A lower form may still have been missed. Zero-point motion and the entropy of vibrations are left out."]}, "run_times": {"this_property": ["Choice of a supercell: 3 s on 16 vCPUs (AMD EPYC).", "r²SCAN single point, 11 runs: from 28 s (11 atoms, 1,296 k-points) to 5.2 min (99 atoms, 144 k-points) on 16 vCPUs (AMD EPYC), summing to 21 min.", "r²SCAN relaxation in a fixed cell, 10 runs (99 atoms, 3×3×3 k-mesh): from 38 s (4 steps) to 2.8 min (9 steps) on 16 vCPUs (AMD EPYC), summing to 14 min.", "Together these used 9.5 vCPU-hours.", "Its runs, timed or not, include those on the perfect crystal, but not any shared ones behind its elements' energies and its competing phases."]}}